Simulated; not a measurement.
{"formula": "Tl2TcCl6", "space_group": "Fm-3m", "property": "band gap", "method": {"name": "HSE06, without phonons or spin–orbit coupling", "program": "dft", "known_error": "In our one test on a magnet of a 4d or 5d metal HSE06's gap was about 2 eV wider than the measured one, and in 44 magnetic insulators of 3d metals it missed by 0.7 eV on average."}, "notes": ["Whether the gap is direct is judged in the zone of the magnetic cell, which is twice as large as the crystal's primitive cell and folds its bands.", "Excitations within a partly filled d shell can absorb light far below this gap.", "Spin–orbit coupling, which is left out, may change this gap.", "The remaining notes are on the crystal's structure and ground state.", "r²SCAN+rVV10 can choose the wrong magnetic order, or give one to a crystal that really has none."], "values": {"band_gap_eV": 2.75, "gap_type": "indirect", "least_direct_gap_eV": 3.07, "band_gap_with_spin_orbit_eV": null}, "structure": {"cell": {"a": 9.726}, "sites": [["Tl", "8c", 0.25, 0.25, 0.25], ["Tc", "4a", 0, 0, 0], ["Cl", "24e", 0.2421, 0, 0]], "relaxed_in": "r²SCAN+rVV10", "starting_structure": "a calculated one, made by putting other elements into a structure from the Materials Project or the Crystallography Open Database and relaxing it with the learned potential PET-OMat"}, "ground_state": {"method": "r²SCAN+rVV10", "program": "dft", "energy_above_hull_meV_per_atom": 0, "band_gap_eV": 1.76, "band_gap_with_spin_orbit_eV": 1.71, "magnetic_order": "antiferromagnetic"}, "notes_on_the_results": {"notes": ["HSE06 with spin–orbit coupling isn't set up here for magnets. The change that the coupling makes in r²SCAN+rVV10 would leave a gap of 2.70 eV, but what it does to this partly filled shell there needn't hold in HSE06."]}, "run_times": {"this_property": ["HSE06 single point with band energies (18 atoms, 3×3×3 k-mesh, bands at 5 k-points, spin-polarised): 59 s on 16 vCPUs (Intel Xeon)."]}}